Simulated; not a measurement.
{"formula": "Mg3IrAg", "space_group": "Cmcm", "property": "Bader charges", "method": {"name": "r²SCAN, with Bader's analysis of the density", "program": "our DFT code", "known_error": "In our tests on over 100 crystals, our DFT code's and VASP's mean charges of an element differed by 0.01 e in the median, and by about 0.3 e at most, in perchlorates, where our DFT code's match a calculation with all the electrons."}, "notes": ["Sites are numbered by element in the order of the structure's list, and are given only where an element's atoms differ by 0.05 e or more.", "A Bader charge is not an oxidation state: in a salt it's usually smaller, and in an alloy it also counts how the atoms share the space.", "Our own script averages the atoms' charges, and gives any maximum of the density on a bond between two like atoms of a non-metal or metalloid to those atoms.", "Electrons between the atoms, as in an electride, count as an atom's unless the density has a maximum there.", "The values leave out spin–orbit coupling."], "structure": {"cell": {"a": 4.607, "b": 16.117, "c": 4.604}, "sites": [["Mg", "4c", 0, 0.0598, 0.25], ["Mg", "4c", 0, 0.2486, 0.25], ["Mg", "4c", 0, 0.4341, 0.25], ["Ir", "4c", 0, 0.8511, 0.25], ["Ag", "4c", 0, 0.6568, 0.25]], "relaxed_in": "r²SCAN", "starting_structure": "a calculated one from the Alexandria database"}, "values": {"mean_charges_e": {"Mg": 1.52, "Ir": -3.12, "Ag": -1.43}, "charges_of_unlike_sites_e": {"Mg1": 1.51, "Mg2": 1.59, "Mg3": 1.44}, "mean_basin_volumes_Å3": {"Mg": 6.4, "Ir": 38.5, "Ag": 27.7}}, "ground_state": {"method": "r²SCAN", "program": "our DFT code", "energy_above_hull_meV_per_atom": 47, "magnetic_order": "none"}, "run_times": {"this_property": ["Our DFT code, r²SCAN single point with Bader charges (10 atoms, 540 k-points): 39 s on 4 vCPUs (AMD EPYC)."]}}